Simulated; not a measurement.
{"material": "amorphous SiO₂/largely crystalline HfO₂ with an oxide layer of 50% Sc and 50% Ta, at 10.9×10¹⁴ cations/cm²", "family": "thinner and thicker dipole layers between amorphous silica and largely crystalline hafnia", "design": {"dopant": "Ta", "codopant": "Sc", "share": 50, "cations": 12}, "added_cations_1e14_per_cm2": {"Sc": 5.44, "Ta": 5.44}, "method": "Learned potentials made this structure. NEP89 quenched the two films, and PET-MAD relaxed them, and then, with every mass set to 25 u, melted the middle of the stack at 5000 K, held it at 3200 K for 4.5 ps, cooled it to 1400 K in 9 ps and then to 100 K, and relaxed it. r²SCAN at 500 eV (PAW, Γ point, dipole correction) then relaxed it for up to 12 steps, towards 0.12 eV/Å. Atoms tagged 0 stayed where the potentials put them, and those tagged 2 moved as one body. The undoped stacks' and crystalline oxides' values were calculated beforehand in the DFT code, with the same PAW files. A threshold shift is the vacuum step of a blank, which is the same stack with a layer of HfO₂, less this stack's. The blank's layer has as many cations as this one. What HSE06 adds to the blank is taken from a blank with eight. No cell was tested for whether bonds still join the silica to the hafnia.", "check_against_measurements": "At this dose the method failed its check. With La, Al and Y, mean shifts from the blank were 0.37 V off, where predicting no shift gives 0.29, though the three came out in the measured order. From the stack with no layer, which wasn't the check's zero, they were 0.20 V off. The measured values were interpolated or scaled from other doses, and the other elements and quantities are unchecked at this one. Measured with Sc alone, in other stacks: −0.05 V for a whole film of its oxide, with fixed charge taken out (Adachi et al., ECS Transactions 11(4), 157, 2007). Measured with Ta alone, in other stacks: about +0.1 V from a cap of unknown dose (Sato et al., VLSI Symposium 2008).", "limits": "There is no silicon channel, gate metal or fixed charge, and the layer was put at the interface by hand. The potentials have no explicit long-range electrostatics. PET-MAD's energies favour large dipoles more than r²SCAN's do, so it probably exaggerates differences between layers. The slab's free faces can set its gap. The melt's height is fixed by an assumed volume for each oxide, which the added thickness mostly repeats.", "note": "This is one small glass. Its step scatters from glass to glass by 0.6 to 1.2 V, depending on the layer, so only the mean of many is a prediction. A state's shares are as the DFT code divides it among the atoms, and another division would give other shares.", "zero_of_the_shifts": "The blank only adds HfO₂ to HfO₂, which should shift nothing, yet its vacuum step lies 0.41 ± 0.05 V from that of the stack with no layer, for an unknown cause. So the zero of these shifts is unsure by about that much, and those from the blank were mostly more negative than the measured ones. This layer's mean shift is negative from the blank and positive from the stack with no layer, so the calculation doesn't show which way it moves a threshold.", "threshold_shift_of_all_cells_V": {"mean": -0.111, "standard_error": 0.075, "cells": 128, "mean_from_the_stack_with_no_layer": 0.299}, "r2SCAN": {"vacuum_step_hafnia_less_silica_eV": -1.317, "slab_gap_eV": 4.123, "highest_filled_state_shares": {"Si": 0.01, "O": 0.95, "Hf": 0.01, "Sc": 0.01, "Ta": 0.03}, "lowest_empty_state_shares": {"Si": 0.0, "O": 0.34, "Hf": 0.16, "Sc": 0.07, "Ta": 0.43}, "threshold_shift_V": -0.307, "largest_force_left_eV_per_angstrom": 0.046, "dopants": {"Sc": {"effective_coordination_number": 4.23, "oxygen_bond_angstrom": 2.047, "share_of_its_oxygens_on_Si": 0.52, "share_of_its_oxygens_on_Hf": 0.3}, "Ta": {"effective_coordination_number": 5.11, "oxygen_bond_angstrom": 1.942, "share_of_its_oxygens_on_Si": 0.1, "share_of_its_oxygens_on_Hf": 0.7}}, "Si_O_Si_bridges": 42, "oxygens_on_one_Si": 12, "O_O_bonds": 0}, "structure_from_the_learned_potentials": {"cell_angstrom": [10.5, 10.5, 31.0], "elements": "Si Si O O O O Si Si O Si Si Si O O Si O O O O O Si Si Si O Si Si O O Si Si O Si O O O O O Si Si O O O O O O O O O O O Si O Si O O O Si O O O Si O O O O O O O O Si Si O O O O O Hf Hf Hf O O O Hf O O O O O Hf O Hf O Hf O O O O Hf O O Hf O Hf Hf Hf O O Hf Hf O Hf O O O O O Hf O O O O O Hf Hf Hf O Hf O Hf O O O O O O Hf O O O O O Hf O Hf Sc O Sc O O O O O O O Sc O O O Sc Sc O Ta O O O O O Ta O O Sc O Ta Ta O Ta O O Ta O", "tags": "111011101000100000101010100111110001000011100110010010100101111001100101112111111212122221212121122212221112112222121112212121122211112222221121111111111111111111111111111111111111", "positions_angstrom": [[1.898, 8.658, 12.517], [8.239, 0.991, 9.514], [3.874, 5.317, 10.85], [2.651, 1.291, 7.493], [1.544, 0.372, 10.092], [4.976, 4.517, 13.476], [4.767, 4.925, 15.017], [8.625, 1.405, 6.384], [4.468, 3.818, 16.154], [2.862, 2.906, 7.424], [1.826, 6.92, 8.777], [10.411, 3.842, 6.334], [0.822, 1.818, 12.097], [6.499, 3.457, 7.657], [7.624, 4.631, 7.701], [4.256, 3.054, 6.502], [7.015, 5.874, 6.877], [8.949, 10.359, 5.961], [8.006, 6.948, 12.794], [7.37, 8.236, 5.836], [6.991, 8.024, 12.093], [3.783, 0.12, 7.531], [2.079, 2.844, 12.498], [3.461, 9.398, 6.5], [7.795, 0.107, 13.808], [7.291, 8.768, 9.042], [8.755, 1.414, 8.027], [8.814, 4.633, 13.85], [8.647, 5.488, 12.514], [7.136, 3.849, 10.31], [6.96, 0.01, 15.269], [1.074, 5.717, 11.503], [2.096, 7.242, 5.631], [6.136, 8.044, 8.152], [7.091, 1.838, 5.898], [9.317, 10.336, 14.254], [9.135, 4.276, 7.247], [0.604, 6.722, 6.118], [6.324, 7.329, 6.688], [3.176, 3.6, 8.882], [9.968, 5.765, 11.612], [1.518, 5.845, 9.954], [7.772, 2.372, 10.193], [7.843, 4.937, 9.265], [9.776, 2.42, 5.752], [7.4, 8.083, 10.499], [1.611, 8.393, 9.423], [1.421, 3.504, 6.917], [3.222, 7.095, 7.953], [7.511, 4.498, 11.764], [3.409, 7.758, 6.475], [8.639, 8.682, 8.083], [3.951, 3.8, 10.32], [4.869, 7.239, 5.966], [3.044, 9.157, 11.462], [10.0, 7.893, 5.853], [8.78, 8.806, 6.434], [0.586, 9.614, 12.185], [7.026, 10.352, 9.29], [5.553, 3.547, 10.201], [0.407, 0.496, 11.244], [7.323, 2.645, 15.779], [2.586, 2.59, 13.992], [5.224, 0.85, 7.306], [3.758, 9.966, 8.992], [8.493, 4.883, 16.879], [3.264, 2.74, 11.36], [0.204, 5.249, 5.497], [0.657, 6.54, 7.735], [2.537, 9.608, 9.968], [5.748, 2.313, 6.785], [9.451, 0.476, 10.511], [0.666, 0.902, 19.866], [6.037, 9.611, 21.828], [7.769, 2.601, 25.497], [6.087, 7.876, 19.973], [9.912, 4.344, 21.293], [4.515, 4.4, 21.369], [4.639, 7.865, 21.391], [3.476, 6.172, 21.471], [1.432, 0.75, 15.853], [2.519, 6.105, 25.491], [9.785, 7.87, 21.369], [10.21, 2.604, 25.44], [8.932, 7.576, 16.617], [7.771, 6.099, 25.492], [2.512, 9.604, 25.495], [10.164, 7.856, 23.483], [8.915, 7.852, 25.07], [7.028, 2.428, 18.301], [6.328, 9.6, 23.97], [0.83, 9.693, 21.803], [8.916, 0.85, 25.072], [0.766, 5.984, 21.615], [7.442, 4.347, 23.681], [8.704, 2.616, 21.631], [8.73, 9.607, 21.578], [3.662, 0.852, 25.07], [4.915, 0.851, 23.485], [7.444, 0.848, 23.684], [2.036, 6.196, 19.824], [4.915, 7.85, 23.483], [3.663, 7.853, 25.067], [3.665, 4.353, 25.072], [9.845, 0.895, 21.392], [5.998, 6.055, 21.801], [5.912, 4.267, 19.896], [1.079, 6.105, 23.964], [7.121, 6.011, 20.075], [8.699, 6.176, 21.403], [6.329, 6.099, 23.969], [7.443, 7.852, 23.682], [4.915, 4.351, 23.487], [10.166, 0.852, 23.484], [8.669, 8.156, 19.473], [10.212, 6.104, 25.437], [10.258, 8.211, 18.021], [6.654, 10.069, 17.926], [0.502, 3.953, 19.581], [2.193, 7.856, 23.676], [2.194, 0.855, 23.679], [3.485, 9.576, 21.724], [6.328, 2.598, 23.97], [0.697, 0.91, 17.708], [1.076, 9.605, 23.965], [8.378, 4.262, 19.816], [4.588, 0.837, 21.444], [10.207, 9.605, 25.44], [1.079, 2.604, 23.967], [2.518, 2.604, 25.496], [6.238, 8.019, 15.879], [2.733, 6.477, 17.782], [0.779, 2.643, 21.792], [9.642, 10.135, 17.201], [4.954, 9.6, 25.438], [8.916, 4.349, 25.068], [4.96, 2.6, 25.444], [4.961, 6.104, 25.443], [7.764, 9.601, 25.503], [2.194, 4.354, 23.681], [3.059, 4.411, 19.817], [2.095, 2.608, 20.015], [10.165, 4.35, 23.482], [7.211, 9.663, 20.075], [2.988, 2.212, 15.92], [1.817, 7.001, 12.282], [0.502, 9.749, 14.999], [0.978, 8.045, 16.233], [5.984, 0.928, 20.058], [5.494, 7.477, 12.306], [7.543, 1.58, 13.213], [3.149, 0.704, 19.933], [6.605, 6.109, 18.047], [9.732, 2.357, 17.576], [7.279, 3.373, 13.905], [6.351, 5.293, 15.395], [3.708, 6.209, 14.955], [1.571, 4.409, 12.301], [4.134, 6.156, 12.526], [8.083, 1.189, 17.04], [7.22, 9.464, 12.799], [10.17, 4.365, 17.661], [6.067, 2.644, 21.845], [0.71, 8.008, 19.981], [1.482, 9.57, 18.336], [3.526, 2.608, 21.545], [2.161, 8.808, 14.087], [2.76, 7.407, 16.242], [0.142, 6.17, 18.432], [2.195, 2.271, 17.965], [6.507, 3.854, 17.088], [3.16, 8.021, 19.869], [5.576, 9.849, 16.423], [7.37, 6.655, 16.45], [0.912, 4.335, 16.429], [2.072, 9.612, 20.243], [4.491, 0.847, 16.212], [3.908, 8.769, 16.639], [7.246, 2.57, 20.24], [8.426, 0.931, 19.847]]}, "structure_after_r2SCAN": {"cell_angstrom": [10.5, 10.5, 31.0], "elements": "Si Si O O O O Si Si O Si Si Si O O Si O O O O O Si Si Si O Si Si O O Si Si O Si O O O O O Si Si O O O O O O O O O O O Si O Si O O O Si O O O Si O O O O O O O O Si Si O O O O O Hf Hf Hf O O O Hf O O O O O Hf O Hf O Hf O O O O Hf O O Hf O Hf Hf Hf O O Hf Hf O Hf O O O O O Hf O O O O O Hf Hf Hf O Hf O Hf O O O O O O Hf O O O O O Hf O Hf Sc O Sc O O O O O O O Sc O O O Sc Sc O Ta O O O O O Ta O O Sc O Ta Ta O Ta O O Ta O", "tags": "111011101000100000101010100111110001000011100110010010100101111001100101112111111212122221212121122212221112112222121112212121122211112222221121111111111111111111111111111111111111", "positions_angstrom": [[1.85, 8.728, 12.5], [8.21, 1.014, 9.51], [3.846, 5.41, 10.721], [2.651, 1.291, 7.493], [1.512, 0.378, 10.081], [4.743, 4.606, 13.336], [4.479, 5.075, 14.857], [8.625, 1.405, 6.384], [4.191, 4.026, 16.042], [2.862, 2.906, 7.424], [1.826, 6.92, 8.777], [10.411, 3.842, 6.334], [0.76, 1.924, 12.009], [6.499, 3.457, 7.657], [7.624, 4.631, 7.701], [4.256, 3.054, 6.502], [7.015, 5.874, 6.877], [8.949, 10.359, 5.961], [7.895, 7.078, 12.839], [7.37, 8.236, 5.836], [6.903, 8.124, 12.053], [3.783, 0.12, 7.531], [1.998, 2.957, 12.417], [3.461, 9.398, 6.5], [7.575, 0.332, 13.618], [7.291, 8.768, 9.042], [8.755, 1.414, 8.027], [8.59, 4.74, 13.851], [8.514, 5.605, 12.525], [7.102, 3.879, 10.3], [6.801, 0.216, 15.099], [0.942, 5.804, 11.482], [2.096, 7.242, 5.631], [6.136, 8.044, 8.152], [7.091, 1.838, 5.898], [9.133, 10.657, 13.97], [9.135, 4.276, 7.247], [0.604, 6.722, 6.118], [6.324, 7.329, 6.688], [3.176, 3.6, 8.882], [9.846, 5.874, 11.634], [1.431, 5.872, 9.95], [7.758, 2.409, 10.177], [7.843, 4.937, 9.265], [9.776, 2.42, 5.752], [7.409, 8.081, 10.49], [1.611, 8.401, 9.41], [1.421, 3.504, 6.917], [3.222, 7.095, 7.953], [7.398, 4.634, 11.719], [3.409, 7.758, 6.475], [8.639, 8.682, 8.083], [3.936, 3.864, 10.297], [4.869, 7.239, 5.966], [3.006, 9.198, 11.457], [10.0, 7.893, 5.853], [8.78, 8.806, 6.434], [0.558, 9.73, 12.239], [7.026, 10.352, 9.29], [5.526, 3.562, 10.202], [0.369, 0.567, 11.217], [6.963, 2.894, 15.614], [2.488, 2.733, 13.905], [5.224, 0.85, 7.306], [3.758, 9.966, 8.992], [8.164, 5.164, 16.676], [3.213, 2.834, 11.334], [0.204, 5.249, 5.497], [0.657, 6.54, 7.735], [2.518, 9.628, 9.95], [5.748, 2.313, 6.785], [9.417, 0.497, 10.504], [0.327, 1.185, 19.581], [5.654, 9.925, 21.558], [7.367, 2.922, 25.214], [5.756, 8.187, 19.725], [9.544, 4.661, 21.004], [4.146, 4.716, 21.068], [4.277, 8.187, 21.106], [3.111, 6.498, 21.184], [1.206, 0.939, 15.619], [2.117, 6.427, 25.208], [9.434, 8.166, 21.078], [9.809, 2.925, 25.157], [8.647, 7.852, 16.348], [7.369, 6.421, 25.209], [2.11, 9.926, 25.212], [9.762, 8.178, 23.2], [8.514, 8.174, 24.787], [6.708, 2.673, 18.069], [5.927, 9.922, 23.687], [0.46, 10.017, 21.524], [8.514, 1.171, 24.789], [0.377, 6.296, 21.342], [7.04, 4.669, 23.397], [8.339, 2.92, 21.365], [8.372, 9.912, 21.327], [3.261, 1.173, 24.787], [4.513, 1.172, 23.202], [7.042, 1.17, 23.401], [1.716, 6.548, 19.521], [4.513, 8.171, 23.2], [3.261, 8.175, 24.784], [3.263, 4.674, 24.789], [9.496, 1.199, 21.109], [5.617, 6.348, 21.514], [5.537, 4.577, 19.557], [0.677, 6.427, 23.681], [6.757, 6.326, 19.798], [8.32, 6.494, 21.122], [5.927, 6.421, 23.686], [7.041, 8.174, 23.399], [4.513, 4.673, 23.204], [9.764, 1.173, 23.201], [8.361, 8.474, 19.213], [9.81, 6.426, 25.154], [9.958, 8.504, 17.748], [6.388, 10.275, 17.706], [0.094, 4.159, 19.301], [1.791, 8.178, 23.393], [1.792, 1.177, 23.396], [3.109, 9.892, 21.461], [5.926, 2.919, 23.687], [0.383, 1.194, 17.423], [0.674, 9.927, 23.682], [7.998, 4.572, 19.553], [4.224, 1.148, 21.16], [9.805, 9.927, 25.156], [0.678, 2.926, 23.684], [2.116, 2.926, 25.213], [5.972, 8.232, 15.483], [2.418, 6.731, 17.524], [0.409, 2.945, 21.519], [9.364, 10.402, 16.893], [4.552, 9.922, 25.154], [8.514, 4.671, 24.784], [4.558, 2.922, 25.161], [4.56, 6.426, 25.16], [7.362, 9.923, 25.22], [1.792, 4.676, 23.397], [2.664, 4.72, 19.56], [1.735, 2.91, 19.755], [9.764, 4.672, 23.199], [6.882, 9.963, 19.83], [2.812, 2.344, 15.797], [1.702, 7.096, 12.228], [0.255, 9.967, 14.764], [0.691, 8.29, 16.017], [5.65, 1.224, 19.807], [5.408, 7.573, 12.21], [7.206, 1.774, 13.02], [2.813, 1.02, 19.65], [6.3, 6.491, 17.763], [9.438, 2.646, 17.248], [6.955, 3.562, 13.758], [6.05, 5.484, 15.202], [3.452, 6.364, 14.734], [1.474, 4.508, 12.253], [4.008, 6.293, 12.389], [7.77, 1.461, 16.801], [7.063, 9.609, 12.666], [9.869, 4.652, 17.385], [5.686, 2.988, 21.556], [0.396, 8.322, 19.722], [1.173, 9.87, 18.064], [3.162, 2.922, 21.272], [2.125, 8.861, 14.063], [2.495, 7.651, 15.961], [-0.169, 6.441, 18.238], [1.879, 2.556, 17.702], [6.193, 4.155, 16.951], [2.842, 8.358, 19.576], [5.357, 10.0, 16.187], [7.109, 6.899, 16.149], [0.577, 4.747, 16.138], [1.72, 9.936, 19.974], [4.294, 0.995, 15.963], [3.696, 8.932, 16.474], [6.898, 2.87, 19.986], [8.098, 1.232, 19.579]]}, "run_times": ["melt and quench of 2 cells with the learned potential PET-MAD, 64 runs (180 atoms): 2,666 to 7,675 s each on 4 vCPUs (AMD EPYC, Intel Xeon).", "r²SCAN relaxation, 128 runs (180 atoms): 144 to 955 s each on 16 vCPUs (AMD EPYC, Intel Xeon).", "HSE06 single point, 4 runs (180 atoms): 532 to 933 s each on 16 vCPUs (AMD EPYC)."]}